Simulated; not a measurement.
{"material": "amorphous SiO₂/largely crystalline HfO₂ with an oxide layer of 75% Li and 25% Pb", "family": "dipole layers between amorphous silica and largely crystalline hafnia", "design": {"dopant": "Li", "codopant": "Pb", "share": 25}, "added_cations_1e14_per_cm2": {"Li": 5.44, "Pb": 1.81}, "method": "Learned potentials made this structure. NEP89 quenched the two films, and PET-MAD relaxed them, and then, with every mass set to 25 u, melted the middle of the stack at 5000 K, held it at 3200 K for 4.5 ps, cooled it to 1400 K in 9 ps and then to 100 K, and relaxed it. r²SCAN at 500 eV (PAW, Γ point, dipole correction) then relaxed it for up to 12 steps, towards 0.12 eV/Å. Atoms tagged 0 stayed where the potentials put them, and those tagged 2 moved as one body. The undoped stacks' and crystalline oxides' values were calculated beforehand in the DFT code, with the same PAW files. A threshold shift is the vacuum step of a blank, which is the same stack with a layer of HfO₂, less this stack's.", "check_against_measurements": "This method missed its check: for six elements, differences between mean shifts were 0.32 V off, where 0.25 was allowed and predicting no change gives 0.44. That supports a large change's direction, and not its size. The other quantities are unchecked. No measured shift was compared for Li. No measured shift was compared for Pb.", "limits": "There is no silicon channel, gate metal or fixed charge, and the layer was put at the interface by hand. The potentials have no explicit long-range electrostatics. PET-MAD's energies favour large dipoles more than r²SCAN's do, so it probably exaggerates differences between layers. The slab's free faces can set its gap. The melt's height is fixed by an assumed volume for each oxide, which the added thickness mostly repeats.", "note": "This is one small glass. Its step scatters from glass to glass by 0.6 to 1.2 V, depending on the layer, so only the mean of many is a prediction. A state's shares are as the DFT code divides it among the atoms, and another division would give other shares.", "zero_of_the_shifts": "The blank only adds HfO₂ to HfO₂, which should shift nothing, yet its vacuum step lies 0.26 ± 0.05 V from that of the stack with no layer, for an unknown cause. So the zero of these shifts is unsure by about that much, and those from the blank were mostly more negative than the measured ones.", "threshold_shift_of_all_cells_V": {"mean": -0.996, "standard_error": 0.079, "cells": 126, "mean_from_the_stack_with_no_layer": -0.726}, "r2SCAN": {"vacuum_step_hafnia_less_silica_eV": -0.253, "slab_gap_eV": 4.131, "highest_filled_state_shares": {"O": 0.95, "Si": 0.0, "Hf": 0.04, "Li": 0.0, "Pb": 0.0}, "lowest_empty_state_shares": {"O": 0.47, "Si": 0.03, "Hf": 0.08, "Li": 0.05, "Pb": 0.36}, "threshold_shift_V": -1.671, "largest_force_left_eV_per_angstrom": 1.725, "dopants": {"Li": {"effective_coordination_number": 3.1, "oxygen_bond_angstrom": 1.943, "share_of_its_oxygens_on_Si": 0.44, "share_of_its_oxygens_on_Hf": 0.62}, "Pb": {"effective_coordination_number": 3.54, "oxygen_bond_angstrom": 2.332, "share_of_its_oxygens_on_Si": 0.56, "share_of_its_oxygens_on_Hf": 0.67}}, "Si_O_Si_bridges": 44, "oxygens_on_one_Si": 8, "O_O_bonds": 0}, "structure_from_the_learned_potentials": {"cell_angstrom": [10.5, 10.5, 28.0], "elements": "O O O O O Si O Si O O O O Si O Si O Si O Si O O O O Si O Si Si Si O Si O O O Si O Si Si O Si Si O O Si O O Si O Si O O O O O O O Si Si O O O O Si O O O O O O Si O O Si O O O O Hf O Hf Hf Hf Hf O O O O O O O Hf O O O O O O Hf O Hf Hf O O O O O O Hf O O O O Hf O Hf O O O Hf O Hf O O O O Hf O O O O O Hf Hf Hf O O Hf Hf O O Hf O Hf Hf Hf O Li O Li Li Li Li O O O Li Pb Pb", "tags": "1110100010101001100111111110100100011111110100100011001110100000010000101121112222212122212111212212111121221121212122222211221222121111121121121111111111111", "positions_angstrom": [[5.079, 1.189, 10.521], [2.569, 7.669, 9.929], [7.588, 6.942, 9.701], [7.817, 4.798, 8.068], [7.477, 0.486, 13.837], [1.522, 1.25, 6.318], [5.402, 3.393, 7.811], [4.64, 0.647, 6.449], [2.466, 9.945, 12.408], [2.52, 8.545, 5.498], [4.21, 4.62, 9.837], [1.077, 5.396, 6.798], [4.906, 10.468, 9.468], [9.558, 6.74, 8.029], [8.636, 4.002, 6.912], [9.502, 0.902, 9.26], [2.143, 6.584, 11.054], [3.071, 0.876, 6.203], [10.462, 2.067, 8.671], [1.224, 7.486, 12.092], [1.339, 5.426, 10.298], [6.914, 2.399, 12.178], [4.916, 0.939, 13.049], [0.22, 4.324, 10.741], [0.341, 9.773, 10.907], [1.049, 9.076, 12.194], [5.895, 0.579, 14.307], [1.106, 8.886, 6.215], [5.94, 5.26, 11.868], [4.436, 5.568, 5.816], [0.708, 10.421, 5.755], [0.554, 2.922, 9.924], [4.964, 9.688, 5.815], [10.241, 6.297, 6.61], [1.336, 2.779, 5.712], [7.077, 8.295, 10.512], [4.513, 4.807, 11.416], [8.315, 9.355, 10.41], [5.363, 1.993, 11.909], [9.384, 0.012, 10.61], [3.374, 5.906, 11.874], [9.338, 4.976, 10.158], [2.011, 4.146, 6.344], [9.106, 0.992, 11.846], [1.316, 8.785, 7.841], [4.153, 4.334, 8.296], [1.537, 1.749, 13.257], [5.995, 3.208, 6.287], [0.04, 7.7, 5.832], [4.352, 5.691, 7.437], [9.072, 2.652, 13.927], [0.464, 9.66, 13.629], [7.597, 3.036, 6.181], [9.241, 5.176, 5.943], [3.257, 10.105, 9.532], [1.8, 0.256, 13.738], [8.2, 1.706, 12.995], [9.753, 3.099, 7.653], [6.696, 7.988, 12.046], [5.626, 4.54, 5.422], [3.855, 8.33, 7.736], [4.02, 8.399, 6.107], [4.667, 7.1, 5.37], [5.421, 1.825, 5.683], [1.115, 1.322, 7.862], [5.83, 9.174, 9.787], [2.792, 3.655, 7.697], [5.012, 0.698, 8.033], [2.661, 8.774, 8.759], [3.067, 4.83, 5.302], [4.327, 3.255, 11.983], [8.626, 5.834, 8.998], [3.83, 2.712, 16.951], [5.866, 2.973, 18.451], [2.161, 1.928, 22.696], [1.972, 2.922, 18.6], [3.915, 9.254, 18.601], [5.712, 8.226, 18.465], [7.411, 8.325, 22.269], [2.159, 5.739, 21.174], [0.41, 8.326, 22.272], [0.411, 3.075, 22.271], [7.411, 6.852, 20.881], [9.161, 0.164, 19.096], [0.41, 9.577, 20.687], [0.369, 5.474, 17.113], [0.411, 1.604, 20.882], [5.662, 7.18, 22.695], [0.411, 4.327, 20.689], [5.723, 6.797, 16.931], [9.158, 9.619, 22.643], [3.738, 7.953, 16.855], [2.128, 8.147, 18.834], [3.922, 0.16, 17.169], [9.16, 1.928, 22.695], [9.078, 3.076, 18.204], [3.911, 8.325, 22.273], [7.41, 1.603, 20.881], [5.555, 1.366, 17.297], [5.66, 5.739, 21.173], [5.607, 5.458, 18.961], [2.14, 0.207, 19.012], [3.895, 5.447, 16.962], [7.655, 8.073, 16.793], [2.16, 7.179, 22.698], [9.16, 5.514, 19.073], [5.659, 0.49, 21.171], [9.16, 7.178, 22.697], [5.65, 0.188, 19.078], [1.97, 4.625, 14.501], [3.908, 4.325, 20.69], [0.384, 9.428, 18.601], [7.41, 9.576, 20.686], [2.127, 6.751, 17.405], [3.908, 9.575, 20.688], [5.549, 9.628, 14.867], [2.158, 9.62, 22.646], [2.16, 0.49, 21.172], [0.411, 6.853, 20.882], [9.16, 0.49, 21.17], [5.66, 1.929, 22.696], [5.66, 4.371, 22.648], [5.777, 1.794, 15.347], [9.183, 8.172, 18.85], [7.41, 3.075, 22.272], [3.91, 1.603, 20.883], [2.239, 5.456, 18.995], [3.91, 6.852, 20.885], [7.408, 4.326, 20.688], [2.157, 4.37, 22.649], [7.438, 4.243, 18.604], [9.161, 5.74, 21.173], [7.463, 9.443, 18.543], [0.19, 4.127, 12.297], [2.36, 0.069, 15.199], [2.085, 1.401, 17.139], [3.901, 4.096, 18.501], [9.16, 4.368, 22.645], [0.39, 0.186, 17.076], [0.591, 3.28, 14.152], [5.661, 9.621, 22.645], [0.312, 4.046, 18.519], [9.194, 6.815, 17.432], [3.91, 3.075, 22.273], [7.332, 0.322, 17.081], [7.371, 9.529, 15.612], [0.423, 7.969, 16.88], [3.871, 9.482, 15.675], [5.53, 8.197, 13.664], [2.474, 0.755, 10.944], [0.61, 9.461, 15.665], [7.474, 5.53, 17.058], [0.88, 2.599, 16.065], [5.795, 6.695, 14.939], [9.192, 1.263, 17.503], [7.36, 6.094, 13.233], [4.029, 4.206, 14.913]]}, "structure_after_r2SCAN": {"cell_angstrom": [10.5, 10.5, 28.0], "elements": "O O O O O Si O Si O O O O Si O Si O Si O Si O O O O Si O Si Si Si O Si O O O Si O Si Si O Si Si O O Si O O Si O Si O O O O O O O Si Si O O O O Si O O O O O O Si O O Si O O O O Hf O Hf Hf Hf Hf O O O O O O O Hf O O O O O O Hf O Hf Hf O O O O O O Hf O O O O Hf O Hf O O O Hf O Hf O O O O Hf O O O O O Hf Hf Hf O O Hf Hf O O Hf O Hf Hf Hf O Li O Li Li Li Li O O O Li Pb Pb", "tags": "1110100010101001100111111110100100011111110100100011001110100000010000101121112222212122212111212212111121221121212122222211221222121111121121121111111111111", "positions_angstrom": [[4.964, 1.212, 10.438], [2.565, 7.612, 9.877], [7.592, 6.988, 9.606], [7.817, 4.798, 8.068], [7.332, 0.163, 13.448], [1.522, 1.25, 6.318], [5.402, 3.393, 7.811], [4.64, 0.647, 6.449], [2.136, 10.2, 12.188], [2.52, 8.545, 5.498], [3.978, 4.575, 9.832], [1.077, 5.396, 6.798], [4.851, 10.442, 9.436], [9.558, 6.74, 8.029], [8.636, 4.002, 6.912], [9.46, 0.883, 9.158], [2.197, 6.595, 11.09], [3.071, 0.876, 6.203], [10.462, 2.067, 8.671], [1.338, 7.57, 12.105], [1.341, 5.358, 10.56], [6.883, 2.322, 12.091], [4.792, 0.87, 12.888], [0.139, 4.288, 10.899], [0.096, 9.521, 10.686], [0.894, 9.117, 12.016], [5.788, 0.181, 14.019], [1.106, 8.886, 6.215], [6.1, 5.129, 11.343], [4.436, 5.568, 5.816], [0.708, 10.421, 5.755], [0.472, 2.919, 9.982], [4.964, 9.688, 5.815], [10.241, 6.297, 6.61], [1.336, 2.779, 5.712], [6.973, 8.26, 10.451], [4.524, 4.804, 11.346], [8.032, 9.498, 10.38], [5.336, 1.964, 11.832], [9.271, -0.013, 10.494], [3.515, 6.012, 11.886], [9.339, 5.022, 10.194], [2.011, 4.146, 6.344], [9.15, 1.013, 11.735], [1.316, 8.785, 7.841], [4.153, 4.334, 8.296], [1.295, 1.841, 13.546], [5.995, 3.208, 6.287], [0.04, 7.7, 5.832], [4.352, 5.691, 7.437], [8.832, 2.425, 13.996], [0.194, 9.641, 13.414], [7.597, 3.036, 6.181], [9.241, 5.176, 5.943], [3.202, 10.12, 9.506], [1.481, 0.274, 13.648], [8.108, 1.517, 12.898], [9.753, 3.099, 7.653], [6.58, 7.824, 11.938], [5.626, 4.54, 5.422], [3.855, 8.33, 7.736], [4.02, 8.399, 6.107], [4.667, 7.1, 5.37], [5.421, 1.825, 5.683], [1.115, 1.322, 7.862], [5.669, 9.095, 9.758], [2.792, 3.655, 7.697], [5.012, 0.698, 8.033], [2.661, 8.774, 8.759], [3.067, 4.83, 5.302], [4.346, 3.262, 11.945], [8.626, 5.834, 8.998], [3.457, 1.734, 16.592], [5.49, 1.963, 18.127], [1.803, 0.859, 22.234], [1.668, 1.867, 18.374], [3.474, 8.123, 18.135], [5.314, 7.204, 17.951], [7.053, 7.257, 21.807], [1.801, 4.67, 20.712], [0.052, 7.258, 21.81], [0.053, 2.006, 21.809], [7.053, 5.784, 20.419], [8.818, -0.888, 18.617], [0.052, 8.508, 20.225], [-0.419, 4.301, 16.206], [0.053, 0.535, 20.42], [5.304, 6.112, 22.233], [0.053, 3.258, 20.227], [5.385, 5.884, 16.389], [8.8, 8.551, 22.18], [3.348, 6.971, 16.218], [1.74, 7.072, 18.182], [3.603, -0.846, 16.853], [8.802, 0.859, 22.233], [8.665, 2.037, 17.796], [3.553, 7.257, 21.81], [7.052, 0.534, 20.419], [5.241, 0.361, 17.002], [5.302, 4.67, 20.711], [5.272, 4.427, 18.623], [1.782, -0.887, 18.594], [3.873, 4.428, 16.509], [7.306, 7.132, 16.317], [1.802, 6.11, 22.236], [8.82, 4.5, 18.557], [5.302, -0.579, 20.709], [8.802, 6.11, 22.235], [5.383, -0.859, 18.66], [1.782, 4.543, 14.846], [3.55, 3.256, 20.228], [0.041, 8.338, 18.118], [7.052, 8.508, 20.223], [1.763, 5.672, 16.503], [3.55, 8.507, 20.226], [5.298, 9.192, 14.363], [1.8, 8.552, 22.184], [1.802, -0.578, 20.71], [0.053, 5.785, 20.42], [8.802, -0.578, 20.708], [5.302, 0.861, 22.234], [5.302, 3.302, 22.186], [5.735, 1.248, 15.222], [8.846, 7.13, 18.374], [7.052, 2.006, 21.81], [3.553, 0.534, 20.42], [1.74, 4.397, 18.14], [3.552, 5.783, 20.423], [7.05, 3.257, 20.226], [1.799, 3.301, 22.186], [7.08, 3.244, 18.155], [8.803, 4.671, 20.71], [7.131, 8.426, 18.109], [-0.011, 4.068, 12.469], [2.259, -0.283, 14.902], [1.797, 0.406, 16.932], [3.575, 3.139, 18.099], [8.802, 3.3, 22.183], [0.109, -0.788, 16.627], [0.155, 3.301, 14.507], [5.303, 8.552, 22.183], [-0.029, 2.971, 17.902], [8.759, 5.797, 16.92], [3.552, 2.006, 21.811], [6.984, -0.679, 16.655], [6.924, 8.607, 15.229], [0.008, 6.916, 16.291], [3.579, 8.761, 15.196], [5.179, 7.673, 13.218], [2.757, 0.931, 10.859], [0.168, 8.576, 15.171], [7.031, 4.552, 16.576], [0.574, 1.938, 16.088], [5.563, 6.106, 14.4], [8.798, 0.257, 17.111], [7.294, 5.807, 13.003], [3.669, 3.065, 14.672]]}, "run_times": ["melt and quench of 2 cells with the learned potential PET-MAD, 64 runs (157 atoms): 3,296 to 5,521 s each on 4 vCPUs (AMD EPYC, Intel Xeon).", "r²SCAN relaxation, 126 runs (157 atoms): 100 to 691 s each on 16 vCPUs (AMD EPYC, Intel Xeon).", "HSE06 single point, 4 runs (157 atoms): 333 to 671 s each on 16 vCPUs (AMD EPYC, Intel Xeon)."]}